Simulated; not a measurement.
{"formula": "V4O5F7", "space_group": "P1", "property": "magnetic ground state among collinear orders", "method": {"name": "r²SCAN+U (U = 1 eV on V)", "program": "dft", "known_error": "On oxides and halides with a U in our tests, it told rightly whether a magnet has a net moment or is an antiferromagnet in 158 of 184, missed measured ordered moments by 0.3 μB on average, and gave an order to 10 of 11 that really have none. Its competing phases and elements may have used any of our builds. Put on one zero, their energies agreed within 0.13 meV per atom in nine of ten, but about one magnetic run in fifty ended in another state."}, "notes": ["The moments are spins alone, and a site's is that within a sphere whose radius is about 0.4 of its atom's shortest bond.", "A label such as V2 counts that element's sites, in the structure's order.", "In our tests on five chlorides and bromides, the gap in r²SCAN with a U was up to 1.5 eV too narrow. We have tested no fluoride, whose gap may be several eV too narrow.", "A U can give moments to a compound with one d electron that really has none, as it does the metal SrVO₃, and VO₂, whose ions really pair."], "caution": "Some of these results are doubtful; see the notes after them.", "structure": {"cell": {"a": 5.102, "b": 5.274, "c": 8.933, "alpha": 73.21, "beta": 89.77, "gamma": 61.08}, "sites": [["V", "1a", 0, 0, 0], ["V", "1a", 0.204, 0.5709, 0.7536], ["V", "1a", 0.5057, 0.0669, 0.4999], ["V", "1a", 0.7806, 0.517, 0.2591], ["O", "1a", 0.132, 0.2862, 0.3465], ["O", "1a", 0.1993, 0.8127, 0.8826], ["O", "1a", 0.621, 0.3055, 0.4121], ["O", "1a", 0.8428, 0.7996, 0.0864], ["O", "1a", 0.8479, 0.7929, 0.6689], ["F", "1a", 0.1609, 0.3019, 0.9322], ["F", "1a", 0.2918, 0.2708, 0.6457], ["F", "1a", 0.3179, 0.8217, 0.168], ["F", "1a", 0.3551, 0.7748, 0.5921], ["F", "1a", 0.6671, 0.3003, 0.8419], ["F", "1a", 0.6976, 0.7981, 0.3767], ["F", "1a", 0.7659, 0.3118, 0.1206]], "relaxed_in": "r²SCAN+U (U = 1 eV on V)", "starting_structure": "a calculated one from the Materials Project"}, "values": {"magnetic_order": "antiferromagnetic", "kind_of_order_is_decided_in_this_method": true, "net_moment_μB_per_formula_unit": 0.0, "site_moments_μB": {"V2": [0.78, -0.78], "V3": [0.74, -0.74], "V4": [0.73, -0.73], "O1": [0.14, -0.14], "O3": [0.15, -0.15], "O5": [0.14, -0.14]}, "list_of_orders": [{"order": "the ground state's order (spins opposed in none of the V2–V3 pairs at 3.51 Å, none of the V3–V4 pairs at 3.54 Å, all of the V2–V3 pairs at 3.75 Å, all of the V3–V4 pairs at 3.83 Å and all of the V2–V4 pairs at 4.99 Å)", "energy_meV_per_magnetic_atom": -3.0}, {"order": "spins opposed in none of the V2–V3 pairs at 3.51 Å, none of the V3–V4 pairs at 3.54 Å, all of the V2–V3 pairs at 3.75 Å, all of the V3–V4 pairs at 3.83 Å and none of the V2–V4 pairs at 4.99 Å", "energy_meV_per_magnetic_atom": -2.6}, {"order": "spins opposed in none of the V2–V3 pairs at 3.51 Å, none of the V3–V4 pairs at 3.54 Å, none of the V2–V3 pairs at 3.75 Å, none of the V3–V4 pairs at 3.83 Å and all of the V2–V4 pairs at 4.99 Å", "energy_meV_per_magnetic_atom": -0.1}, {"order": "parallel spins", "energy_meV_per_magnetic_atom": 0}, {"order": "spins opposed in all of the V2–V3 pairs at 3.51 Å, all of the V3–V4 pairs at 3.54 Å, all of the V2–V3 pairs at 3.75 Å, all of the V3–V4 pairs at 3.83 Å and all of the V2–V4 pairs at 4.99 Å", "energy_meV_per_magnetic_atom": 43}]}, "ground_state": {"method": "r²SCAN+U", "program": "dft", "energy_above_hull_meV_per_atom": 5}, "notes_on_the_results": {"notes": ["By their coarse meshes of k-points, the list's energies can be several meV off.", "Spins are parallel out to 3.54 Å, and opposed in all of the V2–V3 pairs at 3.75 Å and in all of the V3–V4 pairs at 3.83 Å. The spins form alternating (012) layers, 3.7 Å apart. The pairs that O or F bridges at over 140° are V–O–V at 3.51 Å (158°) and 3.54 Å (161 to 163°), all parallel; V–F–V at 3.75 Å (150°) and 3.83 Å (162°), all opposed; and V–F–V at 3.85 Å (154°), all parallel.", "This is the lowest state found from 33 collinear starts. The list's distances and energies, per magnetic atom, are from rougher runs with fewer k-points, on the structure relaxed from parallel spins. With the full k-points, and relaxed only where that promised a gain, this state lies 3.0 meV per magnetic atom below parallel spins. Relaxing this order promised next to no gain, so its structure is the one to which the parallel start relaxed. The list leaves out further states, from +11.0 up. The atoms that count as magnetic here are 3/4 of the V.", "The electrons with a U may settle in several states, and this is the lowest that a search found in this cell."]}}